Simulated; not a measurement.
{"formula": "Na2PdH4", "space_group": "I4/mmm", "property": "electronic permittivity and Born charges", "method": {"name": "HSE06 perturbation theory, with the ions held, on the structure from r²SCAN", "program": "dft", "known_error": "In our tests of HSE06 on 19 crystals without moments, the electronic permittivity was typically 2% from the measured one, and at worst 35% too low."}, "notes": ["The indices and the reflectance, at normal incidence, hold well below the gap and above the vibrations, and the polarisability is by Clausius and Mossotti's relation. A single permittivity is a mean over directions, and the single index and the reflectance follow from the mean electronic permittivity. The principal indices are listed lowest first, and the birefringence is their spread.", "Tensors have x along a and y in the plane of a and b, and a Born tensor is that of the atom at its site's listed position, with a row for each direction of the field.", "The structure's stability wasn't tested in HSE06.", "The remaining notes are on the crystal's structure and ground state.", "The gap in r²SCAN is typically 20 to 30% too narrow, by our tests."], "structure": {"cell": {"a": 5.274, "c": 6.511}, "sites": [["Na", "4d", 0, 0.5, 0.25], ["Pd", "2a", 0, 0, 0], ["H", "8h", 0.22, 0.22, 0]], "relaxed_in": "r²SCAN", "starting_structure": "a calculated one from the Materials Project"}, "values": {"electronic_permittivity": 3.18, "refractive_index": 1.78, "principal_refractive_indices": [1.742, 1.805, 1.805], "birefringence": 0.062, "reflectance_below_the_gap": 0.079, "electronic_polarisability_Å3_per_formula_unit": 9.1, "electronic_permittivity_tensor": [[3.26, 0, 0], [0, 3.26, 0], [0, 0, 3.04]], "born_charges_e": [{"site": "Na", "mean": 1.03, "tensor": [[1.01, 0, 0], [0, 1.01, 0], [0, 0, 1.06]]}, {"site": "Pd", "mean": -0.49, "tensor": [[-0.26, 0, 0], [0, -0.26, 0], [0, 0, -0.95]]}, {"site": "H", "mean": -0.39, "tensor": [[-0.44, -0.47, 0], [-0.47, -0.44, 0], [0, 0, -0.29]]}]}, "ground_state": {"method": "r²SCAN", "program": "dft", "energy_above_hull_meV_per_atom": 0, "magnetic_order": "none"}, "run_times": {"this_property": ["HSE06 single point (7 atoms, 75 k-points): 7 s on 16 vCPUs (Intel Xeon).", "HSE06 DFPT permittivity and Born charges with their ground state (7 atoms, 75 k-points, further k-points of its own for the field's response): 52 s on 16 vCPUs (Intel Xeon).", "Together these used 16 vCPU-minutes."]}}